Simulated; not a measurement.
{"formula": "FeCo2ZnC", "space_group": "C2/m", "property": "plasma frequency and Fermi velocity", "method": {"name": "r²SCAN", "program": "The DFT code and BoltzTraP2 26.3.1", "known_error": "In our tests on 28 metals, its plasma frequencies missed the measured ones by 13% in the median and were mostly too high, most of all in the magnets Fe and FeSn, at 1.7 and 2.6 times the measured."}, "notes": ["BoltzTraP2 interpolated the bands from 511 irreducible k-points. The sums over the Fermi surface are at 300 K, without spin–orbit coupling. The plasma frequency is Drude's, unscreened. All electrons are taken to have one mean free path λ, which isn't calculated. Correlations that make electrons heavier are left out.", "These are the figures of the magnetic order that is given, and can change much with that order.", "The remaining notes are on the crystal's structure and ground state.", "r²SCAN puts the magnetic metals Cr, Fe and Co too low in energy beside many of their compounds, so one that has been made can seem unstable, most of all where that element is among its competing phases.", "r²SCAN can give a metal moments that are too large, or that the real one lacks, and can choose the wrong order."], "caution": "The crystal's structure or ground state is in some doubt; see the notes after the results.", "values": {"plasma_frequency_eV": 2.29, "rms_fermi_velocity_1e5_m_per_s": 2.63, "resistivity_times_mean_free_path_1e-16_ohm_m2": 26.4, "lowest_plasma_frequency_eV": 1.95, "highest_plasma_frequency_eV": 2.55, "resistivity_times_mean_free_path_along_best_axis_1e-16_ohm_m2": 20.8, "resistivity_times_mean_free_path_along_worst_axis_1e-16_ohm_m2": 34.0}, "structure": {"cell": {"a": 5.321, "b": 5.383, "c": 3.795, "beta": 93.31}, "sites": [["Fe", "2a", 0, 0, 0], ["Co", "4f", 0.25, 0.25, 0.5], ["Zn", "2b", 0, 0.5, 0], ["C", "2c", 0, 0, 0.5]], "relaxed_in": "r²SCAN", "starting_structure": "a calculated one from the Alexandria database"}, "ground_state": {"method": "r²SCAN", "program": "dft", "energy_above_hull_meV_per_atom": 211, "magnetic_order": "antiferromagnetic", "kind_of_order_is_decided_in_this_method": false}, "notes_on_the_results": {"notes": ["The plasma frequency is 2.55 eV at 26° from [101], 2.32 along b and 1.95 at 7° from [10−1], with a root mean square of 2.29. On their own k-mesh, these sums have 0.31 states per eV and atom at the Fermi level.", "The resistivity times λ is 20.8 × 10⁻¹⁶ Ω m² at 17° from [101], 27.7 along b and 34.0 at 3° from [10−1], with a harmonic mean of 26.4.", "The remaining notes are on the crystal's structure and ground state.", "The crystal's relaxation began in space group P4/mmm with 5 atoms in the primitive cell, and didn't keep that symmetry.", "The magnetic order is undecided, since the lowest states are too close to rank with confidence.", "Against the structure on which the magnetic orders were first compared, the lowest one's relaxation strains the crystal by up to 2.9%."]}, "run_times": {"this_property": ["r²SCAN single point with band energies, 3 runs (10 atoms, 800 k-points, spin-polarised): from 23 s (bands at 205 k-points) to 37 s (bands at 320 k-points) on 16 vCPUs (AMD EPYC), summing to 92 s.", "BoltzTraP2, band interpolation and Boltzmann transport, 2 runs (10 atoms): 6 s (10 bands, 205 irreducible k-points) and 7 s (12 bands, 511 irreducible k-points) on 4 vCPUs (AMD EPYC).", "Together these used 25 vCPU-minutes."]}}